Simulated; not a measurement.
{"formula": "TaCoIrZn", "space_group": "F-43m", "property": "orbital make-up of the electronic states", "method": {"name": "r²SCAN, with Löwdin's projections of the states", "program": "our DFT code", "known_error": "In our tests on 61 crystals, our DFT code and VASP agreed within 0.05 eV on a centre and 1 point on a share nine times in ten, but another choice of orbitals often changes a share by 10 to 60% of itself, and typically moves a centre by 0.1 eV, or by 0.3 for an early metal's d and 0.7 for a metal's p."}, "notes": ["Our DFT code projects the states on free atoms' orbitals, made orthogonal by Löwdin's method, and our own script averages over energy, so counts and shares are approximate.", "A shell's centre is the mean energy of the middle 80% of its filled states, over all its element's atoms, and its marks are the means around their 10% and 90% points. Its count includes its share of the bonds, so a formally empty shell has one too.", "In our tests against measurement (in arXiv:1505.05245 and arXiv:2007.11150), r²SCAN put the d states of Zn and Cd 1.6 to 3.2 eV too high.", "Energies are from the Fermi level, and states are counted down to −12 eV, or −17 for Ta 5d and Zn 3d. A shell may have gaps between its marks, so its centre is a mean and needn't be a level. Weight in a distant band can pull a mark far out, and the centre too.", "Densities of states are of both spins, and are converged to about 5%, except beside narrow peaks and in dips. Those at the Fermi level are averaged over about 0.1 eV, so beside a steep edge they take in its tail.", "The rest of the states lies in shells that aren't named, such as most elements' outer s, or in no orbital, as between the atoms. Most metals' empty p shells aren't projected on, so their neighbours' counts and shares take in part of that weight.", "These states are calculated without spin–orbit coupling, which would split Ir 5d and Ta 5d.", "The remaining notes are on the crystal's structure and ground state.", "r²SCAN can give a metal moments that are too large, or that the real one lacks, and can choose the wrong order."], "caution": "The crystal's structure or ground state is in some doubt; see the notes after the results.", "structure": {"cell": {"a": 6.087}, "sites": [["Ta", "4a", 0, 0, 0], ["Co", "4c", 0.25, 0.25, 0.25], ["Ir", "4d", 0.75, 0.75, 0.75], ["Zn", "4b", 0.5, 0.5, 0.5]], "relaxed_in": "r²SCAN", "starting_structure": "a calculated one from the Open Quantum Materials Database"}, "values": {"filled_shells": {"Ta 5d": {"electrons_per_atom": 4.1, "centre_eV": -3.4, "lower_mark_eV": -6.3, "upper_mark_eV": -1.0}, "Co 3d": {"electrons_per_atom": 7.8, "centre_eV": -2.42, "lower_mark_eV": -4.3, "upper_mark_eV": -1.1}, "Ir 5d": {"electrons_per_atom": 8.1, "centre_eV": -3.62, "lower_mark_eV": -5.9, "upper_mark_eV": -1.6}, "Zn 3d": {"electrons_per_atom": 9.9, "centre_eV": -7.41, "lower_mark_eV": -7.6, "upper_mark_eV": -6.4}}, "states_at_the_fermi_level_per_eV_per_atom": 0.31, "mean_states_per_eV_per_atom_in_ranges_from_the_fermi_level": {"−1.5 to 0 eV": 0.61, "−0.3 to 0 eV": 0.26, "0 to 0.3 eV": 0.37, "0 to 1.5 eV": 0.49}, "shares_at_the_fermi_level_percent": {"Ta 5d": 34, "Co 3d": 23, "Ir 5d": 19, "Zn 3d": 1, "the rest": 23}, "states_at_the_fermi_level_per_eV_per_atom_of_its_element": {"Ta 5d": 0.42, "Co 3d": 0.28, "Ir 5d": 0.23, "Zn 3d": 0.009}}, "ground_state": {"method": "r²SCAN", "program": "our DFT code", "energy_above_hull_meV_per_atom": 0, "magnetic_order": "antiferromagnetic"}, "notes_on_the_results": {"notes": ["Within 1.5 eV of the Fermi level the density of states, per eV and atom and averaged over about 0.1 eV, is highest (1.32) at +1.25 eV. Within 1.5 eV of the Fermi level it is lowest (0.011) at +0.85 eV.", "The remaining notes are on the crystal's structure and ground state.", "In its magnetic order, a distortion strains the crystal by up to 0.3%, which is averaged out in the structure that is given."]}, "run_times": {"this_property": ["Our DFT code, r²SCAN single point with density of states (8 atoms, 384 k-points, 2,475-point k-mesh for the density of states, spin-polarised): 62 s on 16 vCPUs (AMD EPYC)."]}}